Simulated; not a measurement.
{"formula": "RuVCl6", "space_group": "P31m", "property": "band gap and magnetic moments under pressure", "method": {"name": "r²SCAN+U+rVV10 (U = 1 eV on V), from cells of slightly less and more volume with the shape and atoms relaxed, at 0 K", "program": "dft", "known_error": "In our tests of r²SCAN on nine mostly stiff crystals without moments, the gap's dE/d ln V was on average 1.0 eV from the measured one and its dE/dP 7 meV per GPa, though a soft crystal's error per GPa can be many times that, and those tests say nothing of a magnet's slopes."}, "notes": ["Its molecules, chains or layers are only weakly bound to one another, so the modulus, and any slope per GPa, is rough.", "The remaining notes are on the crystal's structure and ground state.", "r²SCAN+U+rVV10 can choose the wrong magnetic order, or give one to a crystal that really has none."], "caution": "The crystal's structure or ground state is in some doubt; see the notes after the results.", "structure": {"cell": {"a": 6.096, "c": 5.779}, "sites": [["Ru", "1a", 0, 0, 0], ["V", "1a", 0, 0, 0.4863], ["Cl", "3c", 0.3056, 0, 0.7496], ["Cl", "3c", 0.6883, 0, 0.2403]], "relaxed_in": "r²SCAN+U+rVV10 (U = 1 eV on V)", "starting_structure": "a guess, made by putting other elements into another crystal's structure, and relaxing or resizing it with learned potentials"}, "values": {"gap_slope_with_pressure_meV_per_GPa": -89.0, "gap_slope_with_log_volume_eV": 1.33, "least_direct_gap_slope_with_log_volume_eV": 1.46, "log_moment_slope_with_log_volume": 0.15, "hydrostatic_bulk_modulus_GPa": 15.0}, "ground_state": {"method": "r²SCAN+U+rVV10", "program": "dft", "energy_above_hull_meV_per_atom": 13, "band_gap_eV": 0.14, "magnetic_order": "ferrimagnetic", "kind_of_order_is_decided_in_this_method": false}, "notes_on_the_results": {"notes": ["With 1% less and more volume (steps of 0.01 in ln V), and the shape and atoms relaxed, in the same magnetic order, the pressure changes by +0.16 and −0.14 GPa, which is a bulk modulus of 15.0 GPa. Each 1% of volume changes a by 0.45% and c by 0.10%.", "The r²SCAN+U+rVV10 gap changes by −14 meV when squeezed and by +13 meV when stretched, so dE/d ln V is 1.33 eV and dE/dP is −89.0 meV per GPa.", "The least direct gap changes by −15 meV when squeezed and by +14 meV when stretched, so its dE/d ln V is 1.46 eV and its dE/dP is −97.5 meV per GPa.", "The integral of the spin density's size, which is 0.43 μB per atom, changes by −0.13% when squeezed and by +0.16% when stretched, so d ln m/d ln V is 0.15. The net moment doesn't change.", "The remaining notes are on the crystal's structure and ground state.", "The magnetic order is undecided, since the lowest states are too close to rank with confidence.", "The gap depends on the order: in r²SCAN+U+rVV10 and on the same k-points, another state, with opposed spins and no net moment, has a gap that is 0.19 eV wider.", "In its magnetic order, a distortion strains the crystal by up to 0.4% and shifts atoms by up to 0.03 Å, which is averaged out in the structure that is given.", "The crystal has moments on Ru, which has no U, and in our tests on such compounds so narrow a gap in r²SCAN+U+rVV10 was typically a seventh of HSE06's.", "The ground state leaves out spin–orbit coupling, which is strong on Ru, and can change or remove the moments, and with them the order and any gap."]}, "run_times": {"this_property": ["r²SCAN+U+rVV10 relaxation in a fixed cell, 7 runs (8 atoms, 192 k-points, spin-polarised): from 10 s (1 step) to 49 s (3 steps) on 16 vCPUs, summing to 3.4 min.", "r²SCAN+U+rVV10 single point with band energies, 3 runs (8 atoms, 192 k-points, bands at 201 k-points, spin-polarised): 17 to 22 s each on 16 vCPUs (AMD EPYC), summing to 56 s.", "Together these used 69 vCPU-minutes."]}}